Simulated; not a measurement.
{"formula": "Ba2BeNpS5", "space_group": "Cmc2_1", "property": "magnetic ground state among collinear orders", "method": {"name": "r²SCAN+rVV10", "program": "dft", "known_error": "On compounds of Ce, Yb and the actinides in our tests, it told rightly whether a magnet has a net moment or is an antiferromagnet in 29 of 41, and gave moments to 30 of 43 that have no magnetic order."}, "notes": ["The moments are spins alone, and a site's is that within a sphere whose radius is about 0.4 of its atom's shortest bond.", "A label such as S1 counts that element's sites, in the structure's order.", "The values with spin–orbit coupling rest on a further run, with no atom moved and the spins started along c. All the others leave it out. A small change in an actinide's spin doesn't show that the coupling matters little.", "A partly filled 5f shell has several states in r²SCAN, and a calculation can end in one that is up to 0.1 eV per atom above the lowest, with another gap and another ranking of the magnetic orders.", "The moments on neptunium are the spins alone, without the orbital moment, which opposes the spin and is usually as large or larger. The real moments on neptunium, and their order, may be quite different, or they may vanish.", "The fillings of the 5f orbitals in these states weren't compared, so some of the difference between them may not be a coupling of the spins.", "r²SCAN puts the filled 5f levels of neptunium too high and the empty ones too low, so the real gap may be much wider than r²SCAN's.", "With spin–orbit coupling a gap in r²SCAN+rVV10 is usually too narrow, so it needn't be nearer the real one than the gap without."], "caution": "Some of these results are doubtful; see the notes after them.", "structure": {"cell": {"a": 4.067, "b": 17.366, "c": 12.924}, "sites": [["Ba", "4a", 0, 0.1152, 0], ["Ba", "4a", 0, 0.1234, 0.3526], ["Be", "4a", 0, 0.4419, 0.2763], ["Np", "4a", 0, 0.1901, 0.6643], ["S", "4a", 0, 0.0383, 0.6903], ["S", "4a", 0, 0.3028, 0.0247], ["S", "4a", 0, 0.3185, 0.3083], ["S", "4a", 0, 0.34, 0.6748], ["S", "4a", 0, 0.5001, 0.4115]], "relaxed_in": "r²SCAN+rVV10", "starting_structure": "a calculated one from the Alexandria database"}, "values": {"magnetic_order": "antiferromagnetic", "kind_of_order_is_decided_in_this_method": true, "net_moment_μB_per_formula_unit": 0.0, "site_moments_μB": {"Np": [2.9, -2.9], "S1": [0.04, -0.04], "S4": [0.05, -0.05]}, "with_spin_orbit": {"sizes_of_spin_moments_μB": {"Np": 2.73}}, "without_it_on_the_same_k_points": {"sizes_of_spin_moments_μB": {"Np": 2.9}}, "list_of_orders": [{"order": "the ground state's order (spins opposed in all of the Np–Np pairs at 4.07 Å, half at 7.10 Å and half at 8.90 Å)", "energy_meV_per_magnetic_atom": -139}, {"order": "spins opposed in none of the Np–Np pairs at 4.07 Å, half at 7.10 Å and all at 8.90 Å", "energy_meV_per_magnetic_atom": -0.3}, {"order": "spins opposed in none of the Np–Np pairs at 4.07 Å, all at 7.10 Å and all at 8.90 Å", "energy_meV_per_magnetic_atom": -0.3}, {"order": "spins opposed in none of the Np–Np pairs at 4.07 Å, none at 7.10 Å and all at 8.90 Å", "energy_meV_per_magnetic_atom": -0.3}, {"order": "parallel spins", "energy_meV_per_magnetic_atom": 0}]}, "ground_state": {"method": "r²SCAN+rVV10", "program": "dft", "energy_above_hull_meV_per_atom": 43}, "notes_on_the_results": {"notes": ["By their coarse meshes of k-points, the list's energies can be several meV off.", "Spins are opposed in all of the Np–Np pairs at 4.07 Å. The spins form (110) layers 1.5 to 2.5 Å apart, two up and two down.", "This is the lowest state found from eight collinear starts. The list's distances and energies, per Np, are from rougher runs with fewer k-points, on the structure relaxed from parallel spins. With the two compared states relaxed and with the full k-points, this state lies 143 meV per Np below parallel spins. The list leaves out further states, from −0.1 up.", "The ground state's band edges weren't searched for again with spin–orbit coupling, so its gap with that may be too wide."]}}